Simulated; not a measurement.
{"formula": "Y3Ni4Ga4", "space_group": "Immm", "property": "electric field gradients and quadrupole couplings", "method": {"name": "r²SCAN", "program": "our DFT code", "known_error": "In our tests on 74 crystals, 83 quadrupole couplings of various elements lay typically 10% from the measured ones, and within 25% four times in five, though small ones can be far off."}, "notes": ["The gradients are for atoms at rest. Vzz is the tensor's principal value of largest size. A coupling is the size of eQVzz/h, for the isotope's tabulated quadrupole moment Q (Stone, IAEA, INDC(NDS)-0833, 2021). A site's number counts its element's sites in the structure's order."], "caution": "Some of these results are doubtful; see the notes after them.", "values": {"sites": {"Y1": {"Vzz_1e21_V_per_m2": -5.56, "asymmetry": 0.0}, "Y2": {"Vzz_1e21_V_per_m2": 4.89, "asymmetry": 0.6}, "Ni1": {"Vzz_1e21_V_per_m2": 4.37, "asymmetry": 0.17, "isotope": "61Ni", "quadrupole_coupling_size_MHz": 17.1, "highest_NQR_line_MHz": 8.59}, "Ni2": {"Vzz_1e21_V_per_m2": -1.3, "asymmetry": 0.84, "isotope": "61Ni", "quadrupole_coupling_size_MHz": 5.08, "highest_NQR_line_MHz": 2.82}, "Ga1": {"Vzz_1e21_V_per_m2": -4.06, "asymmetry": 0.32, "Vzz_axis": "along c", "isotope": "69Ga", "quadrupole_coupling_size_MHz": 16.8, "highest_NQR_line_MHz": 8.54}, "Ga2": {"Vzz_1e21_V_per_m2": 10.3, "asymmetry": 0.13, "Vzz_axis": "along a", "isotope": "69Ga", "quadrupole_coupling_size_MHz": 42.4, "highest_NQR_line_MHz": 21.3}}}, "structure": {"cell": {"a": 3.854, "b": 4.068, "c": 24.615}, "sites": [["Y", "2a", 0, 0, 0], ["Y", "4j", 0.5, 0, 0.3517], ["Ni", "4i", 0, 0, 0.4524], ["Ni", "4j", 0.5, 0, 0.1934], ["Ga", "4i", 0, 0, 0.2513], ["Ga", "4j", 0.5, 0, 0.0975]], "relaxed_in": "r²SCAN", "starting_structure": "a calculated one from the Alexandria database"}, "ground_state": {"method": "r²SCAN", "program": "our DFT code", "energy_above_hull_meV_per_atom": 57, "magnetic_order": "none"}, "notes_on_the_results": {"notes": ["By Löwdin's projections, Ga1's p orbital along the axis of Vzz holds 0.92 electrons, and the two across it 0.76 each on average; Ga2's p orbital along the axis of Vzz holds 0.79 electrons, and the two across it 0.92 each on average. These counts move charge from anions to cations, so they compare only between sites with like neighbours, and to about 0.03 electron. In our tests an imbalance of under 0.2 electron followed the gradient poorly.", "The gradient at Ni1 and Ni2 is less sure than the known error says. In our repeats of gradients over 0.3 × 10²¹ V/m² that passed our other checks, our DFT code's and VASP's sizes differed by over a quarter at 17 of 48 sites of Ni and 12 of 44 of Ir, against 4% of all others.", "At Y1, Y2, Ni1 and Ni2, a coarser mesh of k-points may change the gradient by up to a quarter, or by 0.04 × 10²¹ V/m² where it is small.", "Where the asymmetry is near 1, Vzz's sign and axis say little.", "The remaining notes are on the crystal's structure and ground state.", "Another structure of this formula, one from Alexandria in space group Immm too but with its atoms arranged differently, lies 13 meV per atom below the crystal."]}, "run_times": {"this_property": ["Our DFT code, r²SCAN single point with electric field gradients (11 atoms, 960 k-points): 32 s on 16 vCPUs (Intel Xeon).", "Our DFT code, r²SCAN single point with electric field gradients (11 atoms, 480 k-points): 58 s on 4 vCPUs (Intel Xeon).", "Our DFT code, r²SCAN single point (11 atoms, 560 k-points): 25 s on 16 vCPUs (Intel Xeon).", "Together these used 19 vCPU-minutes."]}}